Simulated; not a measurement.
{"fragment": "Al(CH3CH(CH2)CH3)I", "formula": "AlC4H9I", "abbreviations": {"CH3CH(CH2)CH3": "isobutyl, C4H9"}, "face": "θ-CuAl₂(101)", "about": "Part of a network of reactions for the thermal atomic layer deposition of CuAl2 on itself. The slab was cut from the crystal at rev-vdW-DF2's lattice (a = 6.044, c = 4.870 Å), and is 6.3 Å thick, with its lowest 42% of atoms held and Al and Cu outermost. In rev-vdW-DF2 its surface energy is 20% above that of the lowest face that was tried, (001), at chemical potentials midway between those of the film's equilibria with its two neighbouring solids. In rev-vdW-DF2's tests of this slab with Cl, CO and an adatom, a finer k-mesh than the energies' moved an energy of adsorption by up to 0.03 eV (2.5%), a wider cell (where the site was the same) by 0.01 eV (1.1%), and more held layers by 0.11 eV (10.4%), where the percentages are of those energies' mean size. By rev-vdW-DF2's static energies this ending would take up more Al even at the film's Al-poor limit, so a lone fragment here binds to a face that would probably be partly covered. The film is taken to be this form of the crystal, though it may grow in another, or be amorphous.", "method": "Plane-wave PAW DFT. rev-vdW-DF2 made the structures and vibrations, from starts that learned potentials proposed, and r²SCAN+rVV10, optB88-vdW and RPBE are single points on those structures. optB88-vdW is close kin to rev-vdW-DF2, so their agreement shows little, and RPBE has no dispersion, so it binds large fragments too weakly. A star marks what is adsorbed. Each fragment is alone in its cell on a clean face, where a film that grows is crowded and rough. Energies are electronic, with no zero-point energy unless they say so. The slab is Al48Cu24, with its lowest 30 atoms held, in a cell of 1.41 nm² by 25 Å, with a dipole correction. Its k-mesh is 2×2 shifted for structures and 3×3 shifted for energies, which are extrapolated from a Gaussian smearing of 0.2 eV. Each energy had a search for lower electronic states. rev-vdW-DF2's also tested for a magnet, and the other methods have spin only where it found one. Free molecules and solids were relaxed in rev-vdW-DF2 too, in cells and meshes of their own, and each method has one cutoff for them and the slab. Atoms count as bonded within 1.22 times the sum of their covalent radii plus 0.1 Å, and hollows of different stacking aren't told apart. Wavenumbers are with the slab held still, so by the reduced mass the stretch of a bond to one of its atoms is too low, by up to about half where that atom is much the lighter.", "search": "The learned potential PET-MAD relaxed 112 starts, which were made by docking it at random sites. It then tried 96 changes to the lowest. Another learned potential relaxed 144 more starts. DFT relaxed 5 of the proposed structures.", "known_errors": ["Against 9 binding energies of H, O and small molecules on Ru, Rh and Ir, derived from measurements, the mean absolute error was 0.33 eV (29% of the mean size) in rev-vdW-DF2, 0.49 (43%) in r²SCAN+rVV10, 0.33 (29%) in optB88-vdW and 0.29 (25%) in RPBE. In rev-vdW-DF2, all of them were too strong. RPBE's error is mostly that of NH₃ and two alkanes, which it binds too weakly or not at all. In rev-vdW-DF2, 7 differences between them of over 0.2 eV (0.61 on average) were 25% off, and 100% had the right sign. So rev-vdW-DF2 missed our pass mark (0.2 eV and 25%, with differences under 50% off and 85% right in sign). Trends between faces are barely tested. No measured case had a halogen, a precursor or a large ligand, or was on Mo or a compound.", "In all 26 whole reactions that were checked against tabulated enthalpies (of metal halides, carbonyls and RuO₄), all four methods put the way from the gaseous precursor to the film too far uphill, by a mean 1.6 to 1.9 eV a molecule (47% to 57% of the mean size). Their spread doesn't show this error, and how it's shared among the steps is unknown.", "A random 75 early fragments were searched again, about three times as hard and from another seed. In rev-vdW-DF2 that found a state over 0.1 eV lower (3% of a mean formation energy) in 6 of them, by at most 0.8 eV. The larger ones among them had had about 50 to 65 starts on PET-MAD, where later ones have 112."], "first_starts_that_became_something_else_on_PET-MAD": {"Al(CH3CH(CH2)CH3)* + I*": 33, "AlI* + CH3CH(CH2)CH3*": 2}, "formation_energy_eV": {"reaction": "Al(solid) + 4 CH4(g) + HI(g) → Al(CH3CH(CH2)CH3)I* + 4 H2(g)", "rev-vdW-DF2": 0.35, "r²SCAN+rVV10": 0.5, "optB88-vdW": 0.13, "RPBE": 1.8, "range": "1.67 eV, 240% of their mean size (0.37 eV without RPBE)", "signs": "agree"}, "in_rev-vdW-DF2": {"bonded": "Al to 1 Al and 1 Cu; I to 1 Al", "bonds_to_the_slab_Å": {"Al1–Cu(s)": [2.37], "Al1–Al(s)": [2.79], "I15–Al(s)": [3.02]}, "own_bonds_Å": {"Al1–C2": 1.98, "C2–C5": 1.54, "C5–C7": 1.53, "C5–C11": 1.53, "Al1–I15": 2.65}, "bader_charge_e": 0.19, "bader_charges_e": {"Al1": 1.61, "C2": -0.68, "C5": 0.08, "C7": 0.01, "C11": 0.03, "I15": -0.7}, "work_function_eV": {"clean": 4.6, "with_it": 4.45}, "d_band_centre_of_the_bonded_atoms_when_clean_eV": -3.3, "largest_move_of_a_slab_atom_Å": 0.17, "wavenumbers_cm-1": "21 24 27 39 58 63 84 127 135 185 234 264 286 336 375 417 615 637 801 894 929 936 986 1038 1134 1152 1175 1299 1299 1346 1363 1382 1421 1434 1445 1448 2821 2899 2904 2925 2946 2963 2988 2992 3000", "poses_and_their_eV_above_it_on_the_structures_mesh": [["Al to 1 Al and 1 Cu; I to 1 Al", 0.0], ["Al to 1 Al and 1 Cu; I to 1 Al", 0.04]], "structure_Å": "Al1 0.00 0.00 1.90; C2 1.16 0.29 3.47; H3 0.55 0.64 4.33; H4 1.54 -0.71 3.75; C5 2.32 1.26 3.20; H6 2.78 1.00 2.23; C7 1.82 2.70 3.11; H8 1.05 2.82 2.33; H9 1.38 3.02 4.07; H10 2.64 3.39 2.87; C11 3.42 1.13 4.26; H12 4.26 1.81 4.04; H13 3.03 1.38 5.26; H14 3.82 0.10 4.30; I15 -2.18 -1.33 2.62; Cu(s) 0.69 -0.19 -0.36; Al(s) -0.77 1.86 -0.04; Al(s) -3.62 -1.83 0.01"}, "run_times": ["a search for a fragment's poses with the learned potential PET-MAD (87 atoms): 931 s on 16 vCPUs (AMD EPYC).", "relaxations with a learned potential, and not DFT (87 atoms): 27 s on one shared H100.", "rev-vdW-DF2 relaxation of a slab, 6 runs (72 to 87 atoms): 53 to 479 s each on 16 vCPUs (AMD EPYC, Intel Xeon).", "rev-vdW-DF2 single point on a slab, with a search for lower electronic states, 3 runs (72 to 87 atoms): 18 to 353 s each on 16 vCPUs (AMD EPYC, Intel Xeon).", "r²SCAN+rVV10 single point on a slab, with a search for lower electronic states, 2 runs (72 to 87 atoms): 193 to 322 s each on 16 vCPUs (AMD EPYC, Intel Xeon).", "optB88-vdW single point on a slab, with a search for lower electronic states, 2 runs (72 to 87 atoms): 32 to 48 s each on 16 vCPUs (AMD EPYC, Intel Xeon).", "RPBE single point on a slab, with a search for lower electronic states, 2 runs (72 to 87 atoms): 27 to 39 s each on 16 vCPUs (AMD EPYC).", "rev-vdW-DF2 force constants of an adsorbate by finite differences in the DFT code, 3 runs (87 atoms): 414 to 531 s each on 16 vCPUs (AMD EPYC)."]}